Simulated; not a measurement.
{"formula": "CaPtO3", "space_group": "Cmcm", "property": "the elastic constants, and the bulk, shear and Young's moduli", "method": {"name": "small strains, starting from the crystal as relaxed in revPBE+D3", "program": "our DFT code", "run_in": "revPBE+D3", "as_run": ["Our DFT code strained the relaxed crystal, in revPBE+D3."], "in_general": "The cell is strained slightly along each independent direction, its atoms are relaxed, and the elastic constants are read from the stresses, in the ground state's own method and magnetic order. The moduli are Hill's means for a dense polycrystal at 0 K. They say how a perfect crystal gives at first, and nothing of when it yields or breaks. Our DFT code, VASP or ABINIT gives the forces and stresses, and our own scripts fit the constants to them. Outside our DFT code they also relax the atoms, and they correct VASP's stress for its cutoff."}, "notes": ["Our DFT code strained the relaxed crystal, in revPBE+D3."], "values": {"bulk_modulus_in_GPa": 157, "shear_modulus_in_GPa": 75, "Young's_modulus_in_GPa": 194}, "structure": {"cell": {"a": 3.155, "b": 9.861, "c": 7.371}, "sites": [["Ca", "4c", 0, 0.2493, 0.25], ["Pt", "4a", 0, 0, 0], ["O", "4c", 0, 0.9158, 0.25], ["O", "8f", 0, 0.3708, 0.5473]], "relaxed_in": "revPBE+D3", "starting_structure": "a measured one from the Crystallography Open Database"}, "notes_on_the_results": {"notes": ["Elastic constants in GPa (atoms relaxed under strains of about 1%, x along a and y in the plane of a and b): C₁₁ = 343, C₁₂ = 93.4, C₁₃ = 63.4, C₂₂ = 215, C₂₃ = 120, C₃₃ = 310, C₄₄ = 67.2, C₅₅ = 46.7, C₆₆ = 88.4.", "A polycrystal, by Hill's mean: bulk modulus 157 GPa, shear modulus 75.0 GPa, Young's modulus 194 GPa, Poisson's ratio 0.29."]}, "run_times": {"this_calculation": ["Our DFT code, revPBE+D3 relaxation in a fixed cell for the elastic constants, 7 runs (10 atoms, 162 k-points): from 6 s (1 step) to 12 s (4 steps) on 4 vCPUs (AMD EPYC), summing to 68 s."]}}